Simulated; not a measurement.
{"formula": "Mg2ZrIn4Sn", "space_group": "I4/mmm", "property": "plasma frequency and Fermi velocity", "method": {"name": "r²SCAN", "program": "The DFT code and BoltzTraP2 26.3.1", "known_error": "In our tests on 28 metals, its plasma frequencies missed the measured ones by 13% in the median and were mostly too high, most of all in the magnets Fe and FeSn, at 1.7 and 2.6 times the measured."}, "notes": ["BoltzTraP2 interpolated the bands from 1800 irreducible k-points. The sums over the Fermi surface are at 300 K, without spin–orbit coupling. The plasma frequency is Drude's, unscreened. All electrons are taken to have one mean free path λ, which isn't calculated. Correlations that make electrons heavier are left out."], "structure": {"cell": {"a": 6.453, "c": 8.866}, "sites": [["Mg", "4c", 0, 0.5, 0], ["Zr", "2a", 0, 0, 0], ["In", "8f", 0.25, 0.25, 0.25], ["Sn", "2b", 0, 0, 0.5]], "relaxed_in": "r²SCAN", "starting_structure": "a calculated one from the Alexandria database"}, "values": {"plasma_frequency_eV": 5.51, "rms_fermi_velocity_1e5_m_per_s": 7.47, "resistivity_times_mean_free_path_1e-16_ohm_m2": 13.1, "lowest_plasma_frequency_eV": 5.08, "highest_plasma_frequency_eV": 6.29, "resistivity_times_mean_free_path_along_best_axis_1e-16_ohm_m2": 10.3, "resistivity_times_mean_free_path_along_worst_axis_1e-16_ohm_m2": 15.2}, "ground_state": {"method": "r²SCAN", "program": "dft", "energy_above_hull_meV_per_atom": 140, "magnetic_order": "none"}, "notes_on_the_results": {"notes": ["The plasma frequency is 5.08 eV in the ab plane and 6.29 along c, with a root mean square of 5.51. On their own k-mesh, these sums have 0.48 states per eV and atom at the Fermi level.", "The resistivity times λ is 15.2 × 10⁻¹⁶ Ω m² in the ab plane and 10.3 along c, with a harmonic mean of 13.1."]}, "run_times": {"this_property": ["r²SCAN single point with band energies, 2 runs (8 atoms, 6×6×6 k-mesh): 19 s (bands at 114 k-points) and 20 s (bands at 46 k-points) on 4 vCPUs (Intel Xeon).", "r²SCAN single point with band energies, 7 runs (8 atoms, 6×6×6 k-mesh): from 6 s (bands at 268 k-points) to 25 s (bands at 726 k-points) on 16 vCPUs, summing to 1.9 min.", "BoltzTraP2, band interpolation and Boltzmann transport, 5 runs (8 atoms, 5 bands): from 7 s (114 irreducible k-points) to 25 s (1,800 irreducible k-points) on 4 vCPUs (AMD EPYC), summing to 66 s.", "Together these used 37 vCPU-minutes."]}}